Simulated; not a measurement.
{"formula": "Zr4RhIr2", "space_group": "R-3m", "property": "Bader charges", "method": {"name": "r²SCAN, with Bader's analysis of the density", "program": "our DFT code", "known_error": "In our tests on over 100 crystals, our DFT code's and VASP's mean charges of an element differed by 0.01 e in the median, and by about 0.3 e at most, in perchlorates, where our DFT code's match a calculation with all the electrons."}, "notes": ["Sites are numbered by element in the order of the structure's list, and are given only where an element's atoms differ by 0.05 e or more.", "A Bader charge is not an oxidation state: in a salt it's usually smaller, and in an alloy it also counts how the atoms share the space.", "Our own script averages the atoms' charges, and gives any maximum of the density on a bond between two like atoms of a non-metal or metalloid to those atoms.", "Electrons between the atoms, as in an electride, count as an atom's unless the density has a maximum there.", "The values leave out spin–orbit coupling."], "structure": {"cell": {"a": 4.6, "c": 22.415}, "sites": [["Zr", "6c", 0, 0, 0.1278], ["Zr", "6c", 0, 0, 0.3782], ["Rh", "3a", 0, 0, 0], ["Ir", "6c", 0, 0, 0.2512]], "relaxed_in": "r²SCAN", "starting_structure": "a calculated one from the Alexandria database"}, "values": {"mean_charges_e": {"Zr": 1.57, "Rh": -1.28, "Ir": -2.5}, "charges_of_unlike_sites_e": {"Zr1": 1.51, "Zr2": 1.63}, "mean_basin_volumes_Å3": {"Zr": 14.5, "Rh": 20.1, "Ir": 29.3}}, "ground_state": {"method": "r²SCAN", "program": "our DFT code", "energy_above_hull_meV_per_atom": 70, "magnetic_order": "none"}, "run_times": {"this_property": ["Our DFT code, r²SCAN single point with Bader charges (7 atoms, 864 k-points): 26 s on 4 vCPUs (Intel Xeon)."]}}